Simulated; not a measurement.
{"formula": "CoNi2", "space_group": "I4/mmm", "property": "magnetic moments under pressure", "method": {"name": "r²SCAN, from cells of slightly less and more volume with the shape and atoms relaxed, at 0 K", "program": "dft", "known_error": "In our tests of r²SCAN on three strongly magnetic metals, the net moment's fall with pressure was within 12% of the measured one in two of them, but three times too small in YFe₂, and in 29 crystals whose d ln m/d ln V was 1 or more, another meta-GGA found no magnetic order in half, and typically differed by a factor of two in the rest."}, "notes": ["The remaining notes are on the crystal's structure and ground state.", "r²SCAN puts the magnetic metals Cr, Fe and Co too low in energy beside many of their compounds, so one that has been made can seem unstable, most of all where that element is among its competing phases.", "r²SCAN can give a metal moments that are too large, or that the real one lacks, and can choose the wrong order."], "values": {"log_moment_slope_with_log_volume": 0.45, "hydrostatic_bulk_modulus_GPa": 224}, "structure": {"cell": {"a": 2.448, "c": 10.573}, "sites": [["Co", "2a", 0, 0, 0], ["Ni", "4e", 0, 0, 0.3338]], "relaxed_in": "r²SCAN", "starting_structure": "a calculated one from the Alexandria database"}, "ground_state": {"method": "r²SCAN", "program": "dft", "energy_above_hull_meV_per_atom": 6, "magnetic_order": "ferromagnetic"}, "notes_on_the_results": {"notes": ["With 2% less and more volume (steps of 0.02 in ln V), and the shape and atoms relaxed, in the same magnetic order, the pressure changes by +4.70 and −4.27 GPa, which is a bulk modulus of 224 GPa. Each 1% of volume changes a by 0.34% and c by 0.33%.", "The integral of the spin density's size, which is 1.30 μB per atom, changes by −0.92% when squeezed and by +0.88% when stretched, so d ln m/d ln V is 0.45. The net moment changes by −0.020 and +0.019 μB per formula unit."]}, "run_times": {"this_property": ["r²SCAN relaxation in a fixed cell, 5 runs (3 atoms, 6,561 k-points, spin-polarised): from 11 s (1 step) to 16 s (3 steps) on 16 vCPUs (AMD EPYC), summing to 67 s."]}}